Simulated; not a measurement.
{"formula": "CaPd2Sb2", "space_group": "I4/mmm", "property": "optical response and colour of a metal", "method": {"name": "r²SCAN", "program": "dft", "known_error": "In our tests on 21 metals, its reflectance near 633 nm missed the measured one by 4 percentage points in the median, but by 19 to 28 in copper, TiN and AuAl₂, and in an earlier test by 38 in VN."}, "notes": ["The spectrum is that of independent particles, without local fields or spin–orbit coupling. The free electrons' damping isn't calculated, but taken as 0.1 eV. The transitions between bands are smeared by 0.1 eV, and their lifetimes, which would smooth peaks and dips, are left out.", "A reflectance is a flat surface's at normal incidence, and the colour is that of its mirror reflection in daylight. They and ε are means over polarisations. The film is free-standing and has that mean ε, and the sunlight is AM1.5G. The sphere is far smaller than the wavelength, and a value for a range is a mean over photon energy. The dip is the lowest clear local minimum from 390 to 750 nm, and its place is only rough.", "The lowest plasmon is taken as the first energy at which ε₁ rises through zero with an ε₂ under 2, or under 5 if that zero is sharp. The strongest peak of energy loss can lie far higher. Over 8 eV ε₁ often grazes zero, so the plasmon can be many eV wide, and another zero could have counted. Its energy hasn't been tested against measurement."], "caution": "The crystal's structure or ground state is in some doubt; see the notes after the results.", "structure": {"cell": {"a": 4.552, "c": 11.038}, "sites": [["Ca", "2a", 0, 0, 0], ["Pd", "4d", 0, 0.5, 0.25], ["Sb", "4e", 0, 0, 0.3724]], "relaxed_in": "r²SCAN", "starting_structure": "a calculated one from the Alexandria database"}, "values": {"unscreened_plasma_energy_of_free_electrons_eV": 5.11, "least_unscreened_plasma_energy_over_polarisations_eV": 4.57, "polarisation_of_plasmon_and_onset": "along c", "lowest_plasmon_eV": 12.41, "interband_onset_eV": null, "reflectance_percent": {"450 nm": 47, "550 nm": 44, "633 nm": 47, "650 nm": 47}, "permittivity_at_633_nm": {"ε1": -1.2, "ε2": 13}, "dip_in_reflectance": {"wavelength_nm": 510, "reflectance_percent": 42}, "interband_ε2": {"0.5 eV": 30, "0.75 eV": 16, "1 eV": 9.1, "1.25 eV": 8.9, "1.5 eV": 11, "2 eV": 12, "3 eV": 12, "5 eV": 6.1}, "plasmonic_quality_−ε1/ε2_at_633_nm": 0.09, "colour_CIELAB": {"L*": 72, "a*": 4, "b*": -1, "C*": 4}, "sunlight_absorbed_by_an_opaque_piece_percent": 47, "daylight_through_a_10_nm_film_percent": 42, "width_of_hyperbolic_range_eV": 0.0, "absorption_of_a_small_sphere_in_water_um2_per_um3": {"400 to 700 nm": 19, "700 to 1350 nm": 10}, "mean_interband_ε2_from_800_to_2500_nm": 14}, "ground_state": {"method": "r²SCAN", "program": "dft", "energy_above_hull_meV_per_atom": 48, "magnetic_order": "none"}, "notes_on_the_results": {"notes": ["The free electrons' plasma energy is 5.11 eV (4.6 across c and 6.0 along c). The plasmon is given for light polarised along c, where the crystal conducts best. That polarisation's ε₁ first rises through zero at 3.50 eV, but with an ε₂ of 5.5 that is too damped to count as a plasmon. The lowest zero that is sharp, or has little loss, is the plasmon at 12.41 eV.", "Up to 8 eV, the mean ε₂ of the transitions between bands has local peaks of 13 at 1.8 eV and 12 at 3.1 eV. For light polarised along c, the ε₂ of the transitions between bands is already over 1 at 0.3 eV, the lowest energy that is looked at, so no onset is given. A clear window, in which it stays under 1 just above the plasmon, is looked for only where the plasmon lies under 5 eV.", "At 633 nm, by axis, ε is 3.5 + 10i across c and −11 + 17i along c. Depending on the polarisation, it reflects 38% across c and 66% along c, a contrast of 28 points.", "Between 0.5 and 5 eV, a small sphere of it in water absorbs with its most prominent peak at 1.36 eV, where its cross-section for each volume is 14 μm² per μm³ and ε is −0.92 + 8.6i for the polarisation that absorbs most. By 5 eV that cross-section has risen further, to 63. The sphere's plasmon needs ε₁ near −3.5 and a small ε₂.", "From 1.41 eV to 3.19 eV, ε₁ is negative for one polarisation and positive for another, and that is the widest of several such stretches. But to count as hyperbolic it has to be larger in size than ε₂ in both, and no such range is 0.05 eV wide. Within that stretch it comes nearest at 2.36 eV, where ε is 6.4 + 8.8i across c and −6.1 + 8.3i along c.", "The remaining notes are on the crystal's structure and ground state.", "Another structure of this formula, one built by analogy with a form of SrPd₂Sb₂, in space group P4/nmm, lies 19 meV per atom below the crystal."]}, "run_times": {"this_property": ["r²SCAN single point with independent-particle optics (5 atoms, 512 k-points, 87 bands, k·p interpolation between the k-points): 78 s on 4 vCPUs (Intel Xeon)."]}}